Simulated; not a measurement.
{"formula": "Zr5Ni", "space_group": "Cm", "property": "orbital make-up of the electronic states", "method": {"name": "r²SCAN, with Löwdin's projections of the states", "program": "our DFT code", "known_error": "In our tests on 61 crystals, our DFT code and VASP agreed within 0.05 eV on a centre and 1 point on a share nine times in ten, but another choice of orbitals often changes a share by 10 to 60% of itself, and typically moves a centre by 0.1 eV, or by 0.3 for an early metal's d and 0.7 for a metal's p."}, "notes": ["Our DFT code projects the states on free atoms' orbitals, made orthogonal by Löwdin's method, and our own script averages over energy, so counts and shares are approximate.", "A shell's centre is the mean energy of the middle 80% of its filled states, over all its element's atoms, and its marks are the means around their 10% and 90% points. Its count includes its share of the bonds, so a formally empty shell has one too.", "Energies are from the Fermi level, and states are counted down to −12 eV, or −17 for Zr 4d. A shell may have gaps between its marks, so its centre is a mean and needn't be a level. Weight in a distant band can pull a mark far out, and the centre too.", "Densities of states are of both spins, and are converged to about 5%, except beside narrow peaks and in dips. Those at the Fermi level are averaged over about 0.1 eV, so beside a steep edge they take in its tail.", "The rest of the states lies in shells that aren't named, such as most elements' outer s, or in no orbital, as between the atoms. Most metals' empty p shells aren't projected on, so their neighbours' counts and shares take in part of that weight."], "values": {"filled_shells": {"Zr 4d": {"electrons_per_atom": 3.1, "centre_eV": -1.52, "lower_mark_eV": -3.1, "upper_mark_eV": -0.3}, "Ni 3d": {"electrons_per_atom": 8.8, "centre_eV": -2.41, "lower_mark_eV": -3.1, "upper_mark_eV": -1.2}}, "states_at_the_fermi_level_per_eV_per_atom": 1.2, "mean_states_per_eV_per_atom_in_ranges_from_the_fermi_level": {"−1.5 to 0 eV": 1.18, "−0.3 to 0 eV": 1.08, "0 to 0.3 eV": 0.91, "0 to 1.5 eV": 1.09}, "shares_at_the_fermi_level_percent": {"Zr 4d": 79, "Ni 3d": 6, "the rest": 15}, "states_at_the_fermi_level_per_eV_per_atom_of_its_element": {"Zr 4d": 1.13, "Ni 3d": 0.45}}, "structure": {"cell": {"a": 10.846, "b": 3.216, "c": 7.661, "beta": 108.48}, "sites": [["Zr", "2a", 0, 0, 0], ["Zr", "2a", 0.0416, 0, 0.413], ["Zr", "2a", 0.2973, 0, 0.1538], ["Zr", "2a", 0.3703, 0, 0.6323], ["Zr", "2a", 0.6733, 0, 0.7791], ["Ni", "2a", 0.7271, 0, 0.3775]], "relaxed_in": "r²SCAN", "starting_structure": "a calculated one from the Alexandria database"}, "ground_state": {"method": "r²SCAN", "program": "our DFT code", "energy_above_hull_meV_per_atom": 64, "magnetic_order": "none"}, "notes_on_the_results": {"notes": ["Within 1.5 eV of the Fermi level the density of states, per eV and atom and averaged over about 0.1 eV, is highest (1.39) at −1.00 eV. Within 1.5 eV of the Fermi level it is lowest (0.72) at +0.25 eV."]}, "run_times": {"this_property": ["Our DFT code, r²SCAN single point with density of states (6 atoms, 720 k-points, 3,969-point k-mesh for the density of states): 1.7 min on 16 vCPUs (Intel Xeon)."]}}